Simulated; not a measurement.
{"formula": "SrLa2Co", "space_group": "R-3m", "property": "relaxed structure and formation energy", "method": {"name": "r²SCAN", "program": "dft", "known_error": "On alloys and other crystals with few anions or none in our tests, it missed measured formation enthalpies by 0.05 eV per atom and volumes by 1.5% on average. Its competing phases and elements may have used any of our builds. Put on one zero, their energies agreed within 0.13 meV per atom in nine of ten, but about one magnetic run in fifty ended in another state."}, "notes": ["A learned potential took the relaxation's first steps, and DFT finished it. No distortion of lower symmetry was looked for, except any that an order of spins or orbitals brings, so the crystal may be unstable against one.", "The hull is built from a list of measured and predicted phases of these elements, in the same method. Most of those were relaxed by a learned potential and then loosely by DFT, which in a few left the potential's cell as it was.", "In our tests the cohesive energies of 22 transition metals missed by 0.4 eV per atom on average, and a compound carries its elements' errors in proportion.", "The states at the Fermi level are averaged over about 0.1 eV.", "r²SCAN puts the magnetic metals Cr, Fe and Co too low in energy beside many of their compounds, so one that has been made can seem unstable, most of all where that element is among its competing phases. In our tests, the formation energies of CoSb, Co₂P, Zr₂Co, HfCo₂, FeGe, FeSi and Cr₃Si lay about 0.1 to 0.2 eV per atom above measured ones, but those of Pt's alloys with Cr or Fe (CrPt₃, FePt, FePt₃ and Fe₃Pt) lay about as far below."], "caution": "Some of these results are doubtful; see the notes after them.", "structure": {"cell": {"a": 4.111, "c": 30.48}, "sites": [["Sr", "3a", 0, 0, 0], ["La", "6c", 0, 0, 0.2139], ["Co", "3b", 0, 0, 0.5]], "relaxed_in": "r²SCAN", "before_relaxation": {"source": "a calculated one from the Alexandria database", "space_group": "R-3m", "cell": {"a": 4.115, "c": 30.088}, "sites": [["Sr", "3a", 0, 0, 0], ["La", "6c", 0, 0, 0.2147], ["Co", "3b", 0, 0, 0.5]]}}, "values": {"formation_energy_eV_per_atom": 0.053, "energy_above_hull_meV_per_atom": 97, "cohesive_energy_eV_per_atom": 3.54, "band_gap_eV": 0.0, "states_at_fermi_level_per_eV_per_atom": 0.77, "unenhanced_sommerfeld_coefficient_mJ_per_K2_per_mol_of_atoms": 1.8, "density_g_per_cm3": 4.74, "volume_Å3_per_atom": 37.17, "magnetic_order": "ferromagnetic", "kind_of_order_is_decided_in_this_method": false, "net_moment_μB_per_formula_unit": 0.26, "dimensions_of_bonding": 3, "is_polar": false, "nearest_neighbours_Å": {"La–Co": 2.78, "Sr–Sr": 4.11}, "neighbours": {"Sr": "6 Sr at 4.11 Å and 6 La at 4.35 Å [cuboctahedron]", "La": "3 Co at 2.78 Å, 9 La (3 at 3.73 and 6 at 4.11 Å) and 3 Sr at 4.35 Å", "Co": "6 La at 2.78 Å [octahedron, angles 84 to 96°]"}, "lowest_mixture_of_other_formulas": [{"formula": "La4Co", "space_group": "I4_1/amd", "share_of_atoms": 0.417, "formation_energy_eV_per_atom": -0.05, "structure_is_from": "Alexandria"}, {"formula": "LaCo", "space_group": "P6_3/mmc", "share_of_atoms": 0.333, "formation_energy_eV_per_atom": -0.07, "structure_is_from": "our own calculations"}, {"formula": "Sr", "share_of_atoms": 0.25}], "energy_above_that_mixture_meV_per_atom": 97}, "notes_on_the_results": {"notes": ["The formation energy is relative to fcc Sr (ferromagnetic in r²SCAN, unlike the real metal; the moments lower that metal by about 8 meV per Sr atom), double hcp La and ferromagnetic fcc Co (lower in r²SCAN than its usual form).", "Another structure of this formula, one from Alexandria in space group R3m, lies 7 meV per atom below the crystal. That structure has a formation energy of 0.046 eV per atom and 36.6 Å³ per atom, and is listed with 4 atoms in its primitive cell. On its own mesh of k-points, that structure's gap is zero in r²SCAN.", "The magnetic order is undecided, since the lowest states are too close to rank with confidence. DFT often gives a metal weak moments that the real one lacks, so this one's may not be real."]}, "run_times": {"relaxation_and_ground_state": ["The learned potential PET-OMat, first guess at the structure, which DFT may not use (4 atoms): 9 s on 4 vCPUs (AMD EPYC).", "r²SCAN single point, 5 runs: from 20 s (4 atoms, 100 k-points, spin-polarised) to 95 s (8 atoms, 196 k-points, spin-polarised, light settings) on 4 vCPUs (Intel Xeon), summing to 3.8 min.", "r²SCAN single point, 2 runs (8 atoms, 196 k-points, spin-polarised, light settings): 14 to 21 s each on 16 vCPUs (AMD EPYC).", "r²SCAN relaxation, 3 runs (4 atoms, 6 steps): from 13 s (2,000 k-points) to 81 s (2,000 k-points, spin-polarised) on 16 vCPUs, summing to 1.9 min.", "r²SCAN single point with band energies (4 atoms, 2,000 k-points, bands at 180 k-points, spin-polarised): 24 s on 16 vCPUs (AMD EPYC).", "Together these used 62 vCPU-minutes."]}}